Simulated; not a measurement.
{"formula": "Ca3Pd2Ga4", "space_group": "C2/m", "property": "relaxed structure and formation energy", "method": {"name": "r²SCAN", "program": "dft", "known_error": "On alloys and other crystals with few anions or none in our tests, it missed measured formation enthalpies by 0.05 eV per atom and volumes by 1.5% on average. Its competing phases and elements may have used any of our builds. Put on one zero, their energies agreed within 0.13 meV per atom in nine of ten, but about one magnetic run in fifty ended in another state."}, "notes": ["The hull is built from a list of measured and predicted phases of these elements, in the same method. Most of those were relaxed by a learned potential and then loosely by DFT, which in a few left the potential's cell as it was.", "In our tests the cohesive energies of 22 transition metals missed by 0.4 eV per atom on average, and a compound carries its elements' errors in proportion.", "The states at the Fermi level are averaged over about 0.1 eV.", "A label such as Ca1 counts that element's sites, in the structure's order.", "The formation energy is relative to fcc Ca, fcc Pd (ferromagnetic in r²SCAN, unlike the real metal; the moments lower that metal by about 10 meV per Pd atom) and α-Ga.", "Our list of phases has no other structure of this formula, so none was compared."], "structure": {"cell": {"a": 10.842, "b": 4.353, "c": 8.537, "beta": 105.87}, "sites": [["Ca", "2a", 0, 0, 0], ["Ca", "4i", 0.3785, 0, 0.3052], ["Pd", "4i", 0.3176, 0, 0.6531], ["Ga", "4i", 0.103, 0, 0.4231], ["Ga", "4i", 0.2723, 0, 0.9288]], "relaxed_in": "r²SCAN", "before_relaxation": {"source": "a calculated one from the Alexandria database", "space_group": "C2/m", "cell": {"a": 10.84, "b": 4.403, "c": 8.715, "beta": 108.81}, "sites": [["Ca", "2a", 0, 0, 0], ["Ca", "4i", 0.3723, 0, 0.3093], ["Pd", "4i", 0.3315, 0, 0.6721], ["Ga", "4i", 0.1043, 0, 0.4253], ["Ga", "4i", 0.2719, 0, 0.9304]]}}, "values": {"formation_energy_eV_per_atom": -0.684, "energy_above_hull_meV_per_atom": 36, "cohesive_energy_eV_per_atom": 3.55, "band_gap_eV": 0.0, "states_at_fermi_level_per_eV_per_atom": 0.46, "unenhanced_sommerfeld_coefficient_mJ_per_K2_per_mol_of_atoms": 1.09, "density_g_per_cm3": 5.24, "volume_Å3_per_atom": 21.53, "magnetic_order": "none", "dimensions_of_bonding": 3, "is_polar": false, "nearest_neighbours_Å": {"Pd–Ga": 2.49, "Ca–Ga": 3.1}, "neighbours": {"Ca1": "8 Ga (2 at 3.17, 4 at 3.22 and 2 at 3.48 Å), 4 Pd at 3.77 Å and 4 Ca at 3.89 Å", "Ca2": "8 Ga at 3.10 to 3.40 Å, 4 Pd (2 at 3.13, 1 at 3.21 and 1 at 3.22 Å) and 3 Ca (1 at 3.63 and 2 at 3.89 Å)", "Pd": "4 Ga (2 at 2.49, 1 at 2.53 and 1 at 2.60 Å), 6 Ca (4 at 3.13 to 3.22 and 2 at 3.77 Å) and 2 Pd at 3.41 Å", "Ga1": "3 Pd (2 at 2.49 and 1 at 2.60 Å), 1 Ga at 2.88 Å and 6 Ca at 3.15 to 3.48 Å", "Ga2": "1 Pd at 2.53 Å, 2 Ga at 2.60 Å and 6 Ca (3 at 3.10, 1 at 3.17 and 2 at 3.22 Å)"}, "lowest_mixture_of_other_formulas": [{"formula": "Ca2PdGa3", "space_group": "Cm", "share_of_atoms": 0.667, "formation_energy_eV_per_atom": -0.694, "structure_is_from": "Alexandria"}, {"formula": "CaPdGa", "space_group": "Pnma", "share_of_atoms": 0.333, "formation_energy_eV_per_atom": -0.773, "structure_is_by_analogy": true}], "energy_above_that_mixture_meV_per_atom": 36}, "notes_on_the_results": {"notes": ["DFT reaches this structure both by itself and after a learned potential has taken the relaxation's first steps. No distortion of lower symmetry was looked for, except any that an order of spins or orbitals brings, so the crystal may be unstable against one.", "No moments survive from a start with parallel spins."]}, "run_times": {"relaxation_and_ground_state": ["The learned potential PET-MAD, first guess at the structure, which DFT may not use (9 atoms): 10 s on 4 vCPUs (Intel Xeon).", "r²SCAN single point, 3 runs (9 atoms): from 13 s (192 k-points, light settings) to 15 s (50 k-points, spin-polarised) on 4 vCPUs (AMD EPYC), summing to 42 s.", "r²SCAN single point, 2 runs (9 atoms): 8 s (192 k-points, spin-polarised, light settings) and 10 s (480 k-points) on 16 vCPUs (AMD EPYC).", "r²SCAN relaxation, 3 runs (9 atoms): from 14 s (200 k-points, 6 steps) to 24 s (240 k-points, 9 steps) on 16 vCPUs (AMD EPYC), summing to 58 s.", "r²SCAN relaxation (9 atoms, 72 k-points, 6 steps): 15 s on 4 vCPUs (AMD EPYC).", "r²SCAN single point with band energies (9 atoms, 240 k-points, bands at 353 k-points): 26 s on 16 vCPUs (AMD EPYC).", "Together these used 32 vCPU-minutes."]}}